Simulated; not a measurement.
{"formula": "RbInS2", "space_group": "C2/c", "property": "the gap and the moments in a hybrid functional", "method": {"name": "a hybrid functional, starting from the crystal as relaxed in r²SCAN+rVV10", "program": "dft", "settings": {"hybrid": "r2SCANh"}, "run_in": "r²SCANh", "as_run": ["The DFT code calculated the crystal as relaxed in r²SCAN+rVV10, with no atom moved, in r²SCANh, which has 10% exact exchange at every range, with the rest of exchange and correlation from r²SCAN."], "in_general": "Bands and any moments are made self-consistent in the hybrid from the ground state's magnetic order, with atoms held and without spin–orbit coupling. The less a crystal screens, the more exact exchange it needs. In our tests against 125 nonmagnetic solids' measured gaps, HSE06 was mostly nearer where PBE0 gave under 5 eV, which averaged 0.5 too wide. PBE0 was nearer above. Beyond 6.5 eV both fell short. The DFT code gives the levels and the moments, and our own scripts find the band edges among them."}, "notes": ["The DFT code calculated the crystal as relaxed in r²SCAN+rVV10, with no atom moved, in r²SCANh, which has 10% exact exchange at every range, with the rest of exchange and correlation from r²SCAN."], "structure": {"cell": {"a": 11.079, "b": 11.079, "c": 15.595, "beta": 100.26}, "sites": [["Rb", "8f", 0.035, 0.1876, 0.3874], ["Rb", "8f", 0.2156, 0.4384, 0.1133], ["In", "8f", 0.1017, 0.1882, 0.6594], ["In", "8f", 0.1469, 0.4367, 0.8408], ["S", "4e", 0, 0.428, 0.25], ["S", "4e", 0, 0.9471, 0.25], ["S", "8f", 0.0467, 0.3129, 0.9391], ["S", "8f", 0.2031, 0.0627, 0.5623], ["S", "8f", 0.2404, 0.1878, 0.2495]], "relaxed_in": "r²SCAN+rVV10", "starting_structure": "a measured one from the Crystallography Open Database"}, "values": {"band_gap_by_r²SCANh_in_eV": 3.34}, "notes_on_the_results": {"notes": ["Band gap (r²SCANh): 3.34 eV, direct, at Γ. r²SCAN+rVV10's own gap is 2.69 eV, and direct."]}, "run_times": {"this_calculation": ["r²SCANh single point with band energies (32 atoms, 9 k-points, bands at 6 k-points): 38 s on 32 vCPUs (AMD EPYC)."]}}